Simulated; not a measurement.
{"formula": "Na2ZnU2(C2O4)6·4H2O", "space_group": "P-1", "property": "orbital make-up of the electronic states", "method": {"name": "r²SCAN+U (U = 1 eV on uranium), with Löwdin's projections of the states", "program": "dft", "known_error": "We haven't tested it with a U on an f shell, and without a U another choice of orbitals often changes a share by 10 to 60% of itself, and typically moves a centre by 0.1 eV, or by 0.3 for an early metal's d and 0.7 for a metal's p."}, "notes": ["The DFT code projects the states on free atoms' orbitals, made orthogonal by Löwdin's method, and our own script averages over energy, so counts and shares are approximate.", "A shell's centre is the mean energy of the middle 80% of its filled states, over all its element's atoms, and its marks are the means around their 10% and 90% points. Its count includes its share of the bonds, so a formally empty shell has one too.", "In our tests against measurement (in arXiv:1505.05245 and arXiv:2007.11150), r²SCAN put the d states of Zn and Cd 1.6 to 3.2 eV too high.", "Energies are from the valence-band top, and states are counted down to −12 eV, or −17 for Zn 3d. A shell may have gaps between its marks, so its centre is a mean and needn't be a level. Weight in a distant band can pull a mark far out, and the centre too.", "The U lowers the filled states of the shell that it acts on and raises the empty ones, so these figures depend on its size.", "In reality the 5f states of U are much changed by spin–orbit coupling and by correlation, which are left out, so their figures are only a rough guide.", "The shares of the highest filled and the lowest empty state are means over any states that are degenerate with them. Those within 0.3 eV can differ, since a flatter band nearby can outweigh that state.", "The rest of the states lies in shells that aren't named, such as most elements' outer s, or in no orbital, as between the atoms. Most metals' empty p shells aren't projected on, so their neighbours' counts and shares take in part of that weight.", "The d shell of U is wide enough to take in part of the neighbours' states, so its weight in the filled states can be too high.", "The remaining notes are on the crystal's structure and ground state.", "The ground state's moments on uranium are the spins alone, without the orbital moments that spin–orbit coupling brings. The real moments on uranium, and their order, may be quite different, or they may vanish.", "In our tests on UO₂, CeO₂ and CeF₃, the gap in r²SCAN+U was about 1 to 3 eV too narrow (against the measured gaps in Chen and Kaltsoyannis, J. Phys. Chem. C 126, 11426, 2022; Lukens et al., Chemical Science, 2023; and Itoh et al., Journal of Luminescence, 2009).", "With spin–orbit coupling a gap in r²SCAN+U is usually too narrow, so it needn't be nearer the real one than the gap without.", "r²SCAN+U can choose the wrong magnetic order, or give one to a crystal that really has none."], "caution": "Some of these results are doubtful; see the notes after them.", "structure": {"cell": {"a": 6.456, "b": 7.834, "c": 12.825, "alpha": 76.09, "beta": 85.01, "gamma": 68.29}, "sites": [["Na", "2i", 0.2531, 0.8319, 0.2889], ["Zn", "1a", 0, 0, 0], ["U", "2i", 0.2635, 0.3349, 0.3026], ["H", "2i", 0.1547, 0.1967, 0.8302], ["H", "2i", 0.2514, 0.9865, 0.8184], ["H", "2i", 0.3174, 0.054, 0.0986], ["H", "2i", 0.4178, 0.8497, 0.076], ["C", "2i", 0.0251, 0.5907, 0.4786], ["C", "2i", 0.1889, 0.7567, 0.727], ["C", "2i", 0.195, 0.5917, 0.0588], ["C", "2i", 0.2835, 0.5499, 0.7202], ["C", "2i", 0.3065, 0.3887, 0.0416], ["C", "2i", 0.4729, 0.9307, 0.4752], ["O", "2i", 0.0188, 0.1651, 0.2717], ["O", "2i", 0.0428, 0.2857, 0.4679], ["O", "2i", 0.1327, 0.5993, 0.3921], ["O", "2i", 0.1329, 0.7267, 0.9799], ["O", "2i", 0.1467, 0.4703, 0.7237], ["O", "2i", 0.1747, 0.6023, 0.1563], ["O", "2i", 0.2039, 0.0669, 0.8705], ["O", "2i", 0.2836, 0.941, 0.1009], ["O", "2i", 0.3261, 0.2627, 0.1292], ["O", "2i", 0.3284, 0.8319, 0.7316], ["O", "2i", 0.3666, 0.3602, 0.952], ["O", "2i", 0.388, 0.9958, 0.3824], ["O", "2i", 0.485, 0.233, 0.4705], ["O", "2i", 0.4912, 0.4777, 0.712]], "relaxed_in": "r²SCAN+U (U = 1 eV on uranium)", "starting_structure": "a measured one from the Crystallography Open Database"}, "values": {"filled_shells": {"Zn 3d": {"electrons_per_atom": 10.0, "centre_eV": -4.69, "lower_mark_eV": -6.1, "upper_mark_eV": -2.8}, "U 6d": {"electrons_per_atom": 1.4, "centre_eV": -5.69, "lower_mark_eV": -8.6, "upper_mark_eV": -2.2}, "U 5f": {"electrons_per_atom": 2.6, "centre_eV": -0.68, "lower_mark_eV": -4.2, "upper_mark_eV": 0.0}, "H 1s": {"electrons_per_atom": 0.4, "centre_eV": -7.99, "lower_mark_eV": -8.8, "upper_mark_eV": -4.8}, "C 2p": {"electrons_per_atom": 1.9, "centre_eV": -7.28, "lower_mark_eV": -11.6, "upper_mark_eV": -3.6}, "O 2p": {"electrons_per_atom": 4.7, "centre_eV": -4.32, "lower_mark_eV": -8.1, "upper_mark_eV": -1.7}}, "shares_within_0.3_eV_of_the_valence_band_top_percent": {"U 5f": 88, "O 2p": 9, "C 2p": 1, "the rest": 1}, "shares_within_0.3_eV_of_the_conduction_band_bottom_percent": {"U 5f": 92, "O 2p": 4, "C 2p": 2, "U 6d": 1, "the rest": 1}, "shares_of_the_highest_filled_state_percent": {"U 5f": 85, "O 2p": 12, "C 2p": 1, "U 6d": 1, "the rest": 1}, "shares_of_the_lowest_empty_state_percent": {"U 5f": 92, "O 2p": 3, "U 6d": 2, "C 2p": 1, "the rest": 1}}, "ground_state": {"method": "r²SCAN+U", "program": "dft", "energy_above_hull_meV_per_atom": 46, "magnetic_order": "antiferromagnetic", "kind_of_order_is_decided_in_this_method": false}, "notes_on_the_results": {"notes": ["What a shell has below the lowest energy that is counted, as in the 2s bands of N, O and F, is left out, so its count can be short. That limit may run through a band here, so the marks and centres of C 2p may depend on it.", "The remaining notes are on the crystal's structure and ground state.", "The magnetic order is undecided, since the lowest states are too close to rank with confidence.", "The gap depends on the order: in r²SCAN+U and on the same k-points, another state, with a net moment of 4.0 μB per formula unit, has a gap that is 0.05 eV narrower.", "The electrons with a U may settle in several states, and this is the lowest that a search found in this cell.", "The ground state's band edges weren't searched for again with spin–orbit coupling, so its gap with that may be too wide."]}, "run_times": {"this_property": ["r²SCAN+U single point with density of states (53 atoms, 60 k-points, 400-point k-mesh for the density of states, spin-polarised): 19 min on 16 vCPUs (AMD EPYC)."]}}